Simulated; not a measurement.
{"title": "The residual resistivity of TiC (rock salt) with vacancies on sites of Ti, 5.8 for each 100 of all its sites, which is 12% of its Ti sites", "composition, at.%": {"Ti": 46.9, "C": 53.1}, "the perfect crystal": "TiC (rock salt), Fm-3m (225)", "series": ["The residual resistivity of TiC (rock salt) with vacancies on sites of Ti", "The residual resistivity of TiC (rock salt) with defects, about 6 for each 100 of all the crystal's sites", "The residual resistivity of carbides with vacancies on sites of the other element, about 6 for each 100 of all the crystal's sites"], "method": "The Kubo–Greenwood formula, summed by our own script on the levels and velocities of plane-wave PAW DFT in VASP 6.6.1, in r²SCAN, PBEsol and LDA, all on structures that PBEsol relaxed at 520 eV on 2×2×2 k-points. Each method has one self-consistent run on each cell, on 8 other inequivalent k-points, at 400 eV, with a Gaussian smearing of 0.1 eV and the PBE PAW datasets C and Ti_pv. The runs have no spin, and no moments were tried. A periodic cell conducts perfectly by itself, so each one's conductivity, as a mean over directions, was summed with an added scattering rate η of 0.1 to 0.5 eV (a Lorentzian's half width), and fitted to 1/(ρ + aη) + cη. The result is the cells' mean ρ, and the extrapolation is our own. The atoms are at rest, so it leaves out phonons, as well as grain boundaries, surfaces, spin–orbit coupling and localisation beyond the cell.", "structures found by": "Three supercells of different shapes each had 104 Ti and 104 C sites. In each, 12 random Ti atoms were taken out. Each cell was shaken and relaxed on the learned potential PET-MAD, and PBEsol then relaxed its atoms and its cell. The disorder is frozen in, and wasn't annealed. We didn't calculate whether the crystal would hold so much, or would hold it in this form, so a real film may instead have other defects, clusters or a second phase.", "our tests": "We compared about 680 of our results with about 3 defects for each 100 sites, in PBEsol, with the dilute limit by another method and program, which they needn't match exactly. In hosts with ample carriers, about 530 defects with no spin gave a median of 0.99 times that limit, with four fifths between 0.78 and 1.22 times, and all between 0.3 and 2.5. Another 70 weak scatterers, whose limit is under 5 µΩ·cm, gave 0.8 to 2.3 times, and 34 that were run with spin 0.2 to 1.9. In semimetals and other hosts with few carriers, 46 gave 0.1 to 3.3 times. That leaves out the cases that we call unresolved and ten whose guests lay in another place, and no larger amount was compared. The functionals share these errors, so their spread is no bound on them.", "lab check": "This method narrowly passed its lab check on crystals. r²SCAN (or PBEsol, for three with moments) was off by a factor of 1.32 on average, where our limit for passing is 1.35, against the measured residual resistivities of 21 crystals with 2 to 26% of vacancies or solutes. It gave 0.6 to 1.3 times the measured value, but 3.5 times for one nitride whose perfect crystal is unstable. It put in the right order all ten pairs that differ only in amount, and whose measured values differ by over 20%. None had interstitials or exchanged atoms, and none was of NiAl, TiN, Ru, Mo, Rh or Ir.", "doubts": ["Some of these results are doubtful; see the notes after them."], "results": {"r²SCAN": {"the residual resistivity, in µΩ·cm": 144, "the same from each cell alone, µΩ·cm": [121, 171, 140], "the same from η of 0.2 to 0.6 eV, µΩ·cm": 151, "the same for the perfect crystal, which should give zero, µΩ·cm": 3.3, "states at the Fermi level, per eV and atom": 0.27, "the perfect crystal's states there": 0.14}, "PBEsol": {"the residual resistivity, in µΩ·cm": 147, "the same from each cell alone, µΩ·cm": [127, 174, 140], "the same from η of 0.2 to 0.6 eV, µΩ·cm": 154, "the same for the perfect crystal, which should give zero, µΩ·cm": 7.7, "states at the Fermi level, per eV and atom": 0.29, "the perfect crystal's states there": 0.15}, "LDA": {"the residual resistivity, in µΩ·cm": 149, "the same from each cell alone, µΩ·cm": [130, 176, 140], "the same from η of 0.2 to 0.6 eV, µΩ·cm": 156, "the same for the perfect crystal, which should give zero, µΩ·cm": 8.7, "states at the Fermi level, per eV and atom": 0.29, "the perfect crystal's states there": 0.15}}, "the methods' range, as % of their mean": 3, "the resistivity over the number of defects for each 100 of all the sites, µΩ·cm": {"r²SCAN": 25, "PBEsol": 25, "LDA": 26}, "each element's rough share of the states at the Fermi level within the atoms' spheres, in r²SCAN, %": {"Ti": 55, "C": 45}, "the relaxed cells, in PBEsol": {"density, g/cm³": 4.58, "the perfect crystal's density, g/cm³": 5.01, "swelling over the perfect crystal with as many sites, % by volume (unsure by 0.5 points or more)": -0.6, "the largest principal strain of any cell against the perfect crystal, at equal volumes, % (unsure by up to 2 points)": 0.4, "rms move of the atoms from their sites, Å": 0.25, "shortest and typical distance from an atom of the first element to the nearest of the second, Å": {"Ti–Ti": [2.9, 2.99], "Ti–C": [1.97, 2.11], "C–C": [1.29, 2.97]}}, "the first cell": {"vectors, Å": [[6.435, -8.591, 6.434], [-10.701, -6.432, -0.009], [4.277, -6.441, -10.707]], "atoms, Å": [["C", -2.13, -17.17, -4.3], ["C", -2.14, -8.58, -8.5], ["C", 6.36, -15.03, -2.17], ["C", 8.58, -12.84, -2.14], ["C", 0.03, -17.17, -2.15], ["C", 2.11, -10.72, -6.42], ["C", 4.28, -8.59, -6.45], ["C", -4.28, -12.89, -6.46], ["C", -0.01, -15.0, -4.29], ["C", 2.14, -12.87, -4.3], ["C", 4.28, -10.74, -4.29], ["C", -4.27, -15.03, -4.29], ["C", 2.16, -15.03, -2.18], ["C", 4.28, -12.88, -2.15], ["C", 6.43, -10.74, -2.14], ["C", -2.13, -15.09, -2.16], ["C", -4.26, -8.54, -6.47], ["C", 4.27, -15.05, 0.06], ["C", 6.46, -12.88, -0.01], ["C", -2.09, -17.17, 0.01], ["C", -2.15, -10.7, -6.37], ["C", -0.01, -8.57, -6.48], ["C", 2.12, -6.45, -6.37], ["C", -6.4, -10.72, -6.43], ["C", -2.15, -12.86, -4.34], ["C", -0.1, -10.74, -4.22], ["C", 2.18, -8.59, -4.29], ["C", 4.27, -6.47, -4.3], ["C", -4.26, -10.85, -4.31], ["C", 0.02, -12.86, -2.14], ["C", 2.1, -10.73, -2.16], ["C", 4.26, -8.61, -2.15], ["C", -4.29, -12.87, -2.15], ["C", 0.05, -15.02, 0.01], ["C", 2.17, -12.91, -0.04], ["C", 4.29, -10.74, 0.01], ["C", -4.25, -15.02, -0.02], ["C", -5.13, -8.63, -3.39], ["C", 4.35, -12.89, 2.14], ["C", 6.47, -10.72, 2.15], ["C", -2.07, -15.01, 2.14], ["C", -3.98, -8.44, -2.64], ["C", -0.06, -6.39, -4.28], ["C", 2.18, -4.28, -4.28], ["C", -6.21, -8.53, -4.15], ["C", -2.8, -9.23, -2.47], ["C", -0.29, -8.65, -2.06], ["C", 2.1, -6.48, -2.18], ["C", -6.4, -10.83, -2.17], ["C", -2.13, -12.93, 0.01], ["C", 0.09, -10.75, 0.0], ["C", 2.15, -8.59, -0.07], ["C", 4.26, -6.47, 0.0], ["C", -4.3, -10.72, -0.1], ["C", -0.03, -12.87, 2.12], ["C", 2.19, -10.64, 2.16], ["C", 4.35, -8.58, 2.09], ["C", -4.25, -12.87, 2.12], ["C", -6.36, -6.31, -2.19], ["C", 2.16, -12.82, 4.34], ["C", 4.3, -10.74, 4.28], ["C", -4.2, -15.01, 4.28], ["C", -1.68, -8.74, -1.61], ["C", -2.18, -6.29, -2.19], ["C", 0.02, -4.28, -2.14], ["C", -8.57, -8.57, -2.18], ["C", -2.09, -8.52, -0.22], ["C", 0.01, -6.44, -0.01], ["C", 2.17, -4.3, -0.07], ["C", -6.39, -8.59, 0.01], ["C", -2.14, -10.72, 2.16], ["C", -0.06, -8.59, 2.11], ["C", 2.17, -6.53, 2.14], ["C", -6.36, -10.75, 2.12], ["C", -2.12, -12.85, 4.28], ["C", 0.04, -10.7, 4.18], ["C", 2.09, -8.59, 4.35], ["C", 4.28, -6.43, 4.27], ["C", 0.01, -17.16, -6.45], ["C", -6.42, -4.31, -0.01], ["C", 6.52, -17.13, -4.27], ["C", 8.6, -15.02, -4.27], ["C", 0.0, -19.32, -4.3], ["C", -4.28, -6.43, -0.07], ["C", -2.12, -4.27, 0.0], ["C", 0.02, -2.14, 0.0], ["C", -8.52, -6.44, -0.04], ["C", -4.25, -8.59, 2.05], ["C", -2.15, -6.43, 2.11], ["C", -0.03, -4.3, 2.13], ["C", -4.27, -14.98, -8.6], ["C", 2.15, -15.02, -6.46], ["C", 4.29, -12.88, -6.46], ["C", 6.42, -10.75, -6.39], ["C", -2.14, -15.04, -6.47], ["C", 2.1, -17.17, -4.31], ["C", 4.27, -14.96, -4.31], ["C", 6.45, -12.89, -4.28], ["C", -2.13, -12.87, -8.59], ["C", -0.01, -10.71, -8.59], ["C", 2.15, -8.62, -8.58], ["C", 4.32, -6.43, -8.59], ["C", -4.26, -10.72, -8.61], ["C", 0.0, -12.88, -6.45], ["Ti", 6.45, -12.9, -6.45], ["Ti", 2.19, -19.3, -4.31], ["Ti", 6.43, -15.03, -4.28], ["Ti", 8.57, -12.9, -4.29], ["Ti", -0.01, -12.88, -8.59], ["Ti", 2.14, -10.73, -8.58], ["Ti", 4.29, -8.59, -8.58], ["Ti", -2.14, -17.17, -6.46], ["Ti", 0.01, -15.02, -6.46], ["Ti", 2.12, -12.87, -6.44], ["Ti", 4.31, -10.74, -6.47], ["Ti", -0.01, -17.17, -4.31], ["Ti", 2.17, -15.04, -4.32], ["Ti", 4.28, -12.86, -4.3], ["Ti", 6.43, -10.75, -4.28], ["Ti", 0.01, -19.34, -2.16], ["Ti", 2.17, -17.18, -2.21], ["Ti", 4.29, -15.05, -2.22], ["Ti", 6.44, -12.91, -2.14], ["Ti", -4.27, -12.87, -8.59], ["Ti", -2.13, -10.71, -8.62], ["Ti", 0.0, -8.55, -8.61], ["Ti", -4.28, -15.05, -6.48], ["Ti", -2.14, -12.89, -6.47], ["Ti", -0.02, -10.69, -6.39], ["Ti", 2.12, -8.57, -6.44], ["Ti", 4.26, -6.45, -6.46], ["Ti", -2.14, -15.01, -4.27], ["Ti", -0.03, -12.88, -4.27], ["Ti", 2.12, -10.71, -4.3], ["Ti", 4.28, -8.6, -4.3], ["Ti", -2.11, -17.18, -2.15], ["Ti", -0.02, -15.01, -2.17], ["Ti", 2.16, -12.88, -2.18], ["Ti", 4.29, -10.74, -2.15], ["Ti", 0.08, -17.16, -0.03], ["Ti", 2.17, -15.02, -0.14], ["Ti", 4.27, -12.88, 0.02], ["Ti", 6.45, -10.74, 0.0], ["Ti", -4.27, -10.72, -6.42], ["Ti", -2.15, -8.56, -6.53], ["Ti", 0.02, -6.46, -6.44], ["Ti", 2.16, -4.32, -6.44], ["Ti", -4.27, -12.92, -4.3], ["Ti", -2.19, -10.84, -4.31], ["Ti", 2.12, -6.48, -4.28], ["Ti", -4.26, -15.02, -2.15], ["Ti", 0.05, -10.79, -2.11], ["Ti", 2.08, -8.6, -2.19], ["Ti", 4.26, -6.49, -2.15], ["Ti", -2.12, -15.03, -0.03], ["Ti", 0.02, -12.87, -0.01], ["Ti", 2.18, -10.74, 0.03], ["Ti", 4.27, -8.59, 0.0], ["Ti", -2.09, -17.17, 2.17], ["Ti", -0.07, -14.92, 2.17], ["Ti", 4.28, -10.68, 2.16], ["Ti", -6.37, -10.79, -4.28], ["Ti", -2.03, -6.3, -4.27], ["Ti", 0.03, -4.25, -4.29], ["Ti", -4.37, -10.84, -2.18], ["Ti", -0.04, -6.43, -2.16], ["Ti", 2.17, -4.28, -2.16], ["Ti", -4.22, -12.86, -0.05], ["Ti", 0.06, -8.61, 0.08], ["Ti", 2.14, -6.46, 0.01], ["Ti", -4.28, -15.01, 2.15], ["Ti", -2.14, -12.83, 2.12], ["Ti", 0.02, -10.72, 2.1], ["Ti", 4.28, -6.47, 2.14], ["Ti", -2.1, -15.03, 4.29], ["Ti", 0.05, -12.8, 4.28], ["Ti", 2.16, -10.66, 4.27], ["Ti", -4.28, -6.29, -2.07], ["Ti", -2.14, -4.23, -2.16], ["Ti", 0.0, -2.11, -2.14], ["Ti", -6.44, -10.74, -0.02], ["Ti", -4.29, -8.62, -0.05], ["Ti", -2.14, -6.38, -0.03], ["Ti", 0.04, -4.29, 0.01], ["Ti", -4.24, -10.73, 2.09], ["Ti", -2.14, -8.6, 2.07], ["Ti", 0.02, -6.43, 2.14], ["Ti", -4.28, -12.9, 4.28], ["Ti", -2.12, -10.72, 4.28], ["Ti", 0.01, -8.58, 4.27], ["Ti", -8.52, -8.6, -0.02], ["Ti", -6.41, -6.47, -0.05], ["Ti", -4.29, -4.22, 0.01], ["Ti", -2.1, -2.11, 0.01], ["Ti", -4.26, -15.01, 6.41], ["Ti", -6.44, -8.63, 2.12]]}, "notes_on_the_results": {"doubts": ["In the relaxation up to 7 of a cell's atoms on sites moved by over 0.6 Å, so many of its defects may have changed their form, and the name says only how they began.", "Up to 12 of a cell's light atoms ended within 1.6 Å of another, and so are bonded to each other."]}, "run_times": ["relaxations with the learned potential PET-MAD, and not DFT, 4 runs (196 to 208 atoms): 17 to 62 s each on 4 vCPUs (Intel Xeon).", "PBEsol relaxation, in VASP, 10 runs (196 to 208 atoms): 503 to 4,599 s each on 32 vCPUs (AMD EPYC, Intel Xeon).", "r²SCAN single point with optical matrix elements, in VASP, 6 runs (196 to 208 atoms): 1,277 to 2,678 s each on 32 vCPUs (AMD EPYC, Intel Xeon).", "PBEsol single point with optical matrix elements, in VASP, 6 runs (196 to 208 atoms): 1,288 to 2,006 s each on 32 vCPUs (AMD EPYC, Intel Xeon).", "LDA single point with optical matrix elements, in VASP, 6 runs (196 to 208 atoms): 1,264 to 1,985 s each on 32 vCPUs (AMD EPYC, Intel Xeon)."]}